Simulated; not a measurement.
{"formula": "Ta5Ru6Ge", "space_group": "Immm", "property": "Bader charges", "method": {"name": "r²SCAN, with Bader's analysis of the density", "program": "our DFT code", "known_error": "In our tests on over 100 crystals, our DFT code's and VASP's mean charges of an element differed by 0.01 e in the median, and by about 0.3 e at most, in perchlorates, where our DFT code's match a calculation with all the electrons."}, "notes": ["Sites are numbered by element in the order of the structure's list, and are given only where an element's atoms differ by 0.05 e or more.", "A Bader charge is not an oxidation state: in a salt it's usually smaller, and in an alloy it also counts how the atoms share the space.", "Our own script averages the atoms' charges, and gives any maximum of the density on a bond between two like atoms of a non-metal or metalloid to those atoms.", "Electrons between the atoms, as in an electride, count as an atom's unless the density has a maximum there.", "The values leave out spin–orbit coupling."], "structure": {"cell": {"a": 4.293, "b": 6.711, "c": 12.769}, "sites": [["Ta", "2a", 0, 0, 0], ["Ta", "4i", 0, 0, 0.3267], ["Ta", "4j", 0.5, 0, 0.1515], ["Ru", "4h", 0, 0.2229, 0.5], ["Ru", "8l", 0, 0.2662, 0.1672], ["Ge", "2d", 0.5, 0, 0.5]], "relaxed_in": "r²SCAN", "starting_structure": "a calculated one from the Alexandria database"}, "values": {"mean_charges_e": {"Ta": 1.21, "Ru": -1.02, "Ge": 0.06}, "charges_of_unlike_sites_e": {"Ta1": 0.99, "Ta2": 1.33, "Ta3": 1.21, "Ru1": -0.98, "Ru2": -1.04}, "mean_basin_volumes_Å3": {"Ta": 13.3, "Ru": 17.4, "Ge": 13.3}}, "ground_state": {"method": "r²SCAN", "program": "our DFT code", "energy_above_hull_meV_per_atom": 24, "magnetic_order": "none"}, "run_times": {"this_property": ["Our DFT code, r²SCAN single point with Bader charges (12 atoms, 480 k-points): 56 s on 4 vCPUs (AMD EPYC)."]}}